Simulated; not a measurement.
{"formula": "La2CuInS5", "space_group": "Cmc2_1", "property": "band gap", "method": {"name": "HSE06, without phonons or spin–orbit coupling, but for the values that name the coupling", "program": "dft", "known_error": "In our tests on 80 compounds of Cu or Ag, HSE06 missed the measured gap by 0.35 eV on average, and was usually too narrow."}, "caution": "The crystal's structure or ground state is in some doubt; see the notes after the results.", "values": {"band_gap_eV": 1.06, "gap_type": "direct", "valence_top_at": "Γ", "conduction_bottom_at": "Γ", "least_direct_gap_eV": 1.06, "band_gap_with_spin_orbit_eV": 1.06}, "structure": {"cell": {"a": 3.96, "b": 16.646, "c": 11.745}, "sites": [["La", "4a", 0, 0.1114, 0], ["La", "4a", 0, 0.1233, 0.3857], ["Cu", "4a", 0, 0.4991, 0.7077], ["In", "4a", 0, 0.1922, 0.6852], ["S", "4a", 0, 0.0423, 0.6334], ["S", "4a", 0, 0.2901, 0.0308], ["S", "4a", 0, 0.3019, 0.3372], ["S", "4a", 0, 0.3532, 0.6877], ["S", "4a", 0, 0.4984, 0.4019]], "relaxed_in": "r²SCAN", "starting_structure": "a calculated one from the Alexandria database"}, "ground_state": {"method": "r²SCAN", "program": "dft", "energy_above_hull_meV_per_atom": 40, "band_gap_eV": 0.49, "magnetic_order": "none"}, "notes_on_the_results": {"notes": ["Spin–orbit coupling doesn't change the gap in r²SCAN on this structure, and so is taken not to change HSE06's.", "The remaining notes are on the crystal's structure and ground state.", "The crystal lies 40 meV per atom above another structure of this formula, one from the Materials Project in space group Pnma."]}, "run_times": {"this_property": ["HSE06 single point with band energies (18 atoms, 81 k-points, bands at 6 k-points): 41 s on 32 vCPUs (AMD EPYC).", "r²SCAN+SOC single point with band energies (18 atoms, 81 k-points, with a search for the band edges over many further k-points): 1.8 min on 16 vCPUs (AMD EPYC).", "Together these used 50 vCPU-minutes.", "Of these, the runs added for a study of the band edges with spin–orbit coupling (methods run: r²SCAN+SOC) used 28 vCPU-minutes.", "A calculation may also rest on runs that weren't added for it."]}}